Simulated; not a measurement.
{"material": "amorphous SiO₂/largely crystalline HfO₂ with an oxide layer of 50% B and 50% In", "family": "dipole layers between amorphous silica and largely crystalline hafnia", "design": {"dopant": "B", "codopant": "In", "share": 50}, "added_cations_1e14_per_cm2": {"B": 3.63, "In": 3.63}, "method": "Learned potentials made this structure. NEP89 quenched the two films, and PET-MAD relaxed them, and then, with every mass set to 25 u, melted the middle of the stack at 5000 K, held it at 3200 K for 4.5 ps, cooled it to 1400 K in 9 ps and then to 100 K, and relaxed it. r²SCAN at 500 eV (PAW, Γ point, dipole correction) then relaxed it for up to 12 steps, towards 0.12 eV/Å. Atoms tagged 0 stayed where the potentials put them, and those tagged 2 moved as one body. The undoped stacks' and crystalline oxides' values were calculated beforehand in the DFT code, with the same PAW files. A threshold shift is the vacuum step of a blank, which is the same stack with a layer of HfO₂, less this stack's.", "check_against_measurements": "This method missed its check: for six elements, differences between mean shifts were 0.32 V off, where 0.25 was allowed and predicting no change gives 0.44. That supports a large change's direction, and not its size. The other quantities are unchecked. No measured shift was compared for B. No measured shift was compared for In.", "limits": "There is no silicon channel, gate metal or fixed charge, and the layer was put at the interface by hand. The potentials have no explicit long-range electrostatics. PET-MAD's energies favour large dipoles more than r²SCAN's do, so it probably exaggerates differences between layers. The slab's free faces can set its gap. The melt's height is fixed by an assumed volume for each oxide, which the added thickness mostly repeats.", "note": "This is one small glass. Its step scatters from glass to glass by 0.6 to 1.2 V, depending on the layer, so only the mean of many is a prediction. A state's shares are as the DFT code divides it among the atoms, and another division would give other shares.", "zero_of_the_shifts": "The blank only adds HfO₂ to HfO₂, which should shift nothing, yet its vacuum step lies 0.26 ± 0.05 V from that of the stack with no layer, for an unknown cause. So the zero of these shifts is unsure by about that much, and those from the blank were mostly more negative than the measured ones. This layer's mean shift is negative from the blank and positive from the stack with no layer, so the calculation doesn't show which way it moves a threshold.", "threshold_shift_of_all_cells_V": {"mean": -0.071, "standard_error": 0.074, "cells": 126, "mean_from_the_stack_with_no_layer": 0.189}, "r2SCAN": {"vacuum_step_hafnia_less_silica_eV": -0.545, "slab_gap_eV": 3.425, "highest_filled_state_shares": {"Si": 0.0, "O": 0.95, "Hf": 0.05, "B": 0.0, "In": 0.0}, "lowest_empty_state_shares": {"Si": 0.05, "O": 0.56, "Hf": 0.06, "B": 0.02, "In": 0.3}, "threshold_shift_V": -1.477, "largest_force_left_eV_per_angstrom": 0.08, "dopants": {"B": {"effective_coordination_number": 2.94, "oxygen_bond_angstrom": 1.365, "share_of_its_oxygens_on_Si": 0.5, "share_of_its_oxygens_on_Hf": 0.5}, "In": {"effective_coordination_number": 5.25, "oxygen_bond_angstrom": 2.147, "share_of_its_oxygens_on_Si": 0.38, "share_of_its_oxygens_on_Hf": 0.67}}, "Si_O_Si_bridges": 41, "oxygens_on_one_Si": 14, "O_O_bonds": 0}, "structure_from_the_learned_potentials": {"cell_angstrom": [10.5, 10.5, 29.0], "elements": "Si O Si O Si O Si Si O O O Si O Si O O O Si O O O O Si O Si O O O O Si O O O O O O Si Si Si Si Si O O O O O Si O O O O O O O O O Si O O O Si Si O O O Si O Si O O Si Si O O Hf Hf O O Hf O Hf O O O O Hf Hf O Hf O Hf O O Hf O O O O O Hf O Hf O O O O Hf O O O O Hf O O Hf O O Hf Hf O O Hf O Hf Hf O Hf O O O Hf O O O Hf O O O O O O Hf Hf O O O O B B In O In In In O B O B O O O O O O", "tags": "01010000111111011111110110011001001011101000011110000010000101001101001012122112212112211222111221112121111122121111221112221212122122122212122211111111111111111111", "positions_angstrom": [[3.743, 9.258, 7.46], [3.666, 4.349, 10.685], [0.996, 9.025, 6.618], [6.102, 3.347, 10.903], [5.669, 6.847, 7.626], [3.729, 0.395, 7.673], [1.188, 6.043, 6.299], [9.689, 3.949, 6.067], [8.352, 9.586, 12.922], [0.291, 10.364, 12.265], [7.218, 1.467, 14.506], [8.721, 1.413, 9.498], [1.265, 7.932, 10.692], [10.42, 3.369, 11.0], [6.398, 7.084, 9.051], [1.247, 2.563, 17.693], [2.301, 4.648, 16.31], [6.706, 4.43, 11.943], [0.377, 4.557, 10.027], [8.805, 0.289, 10.648], [0.133, 5.52, 14.311], [2.518, 0.725, 12.818], [3.985, 4.706, 6.42], [9.202, 1.648, 12.966], [1.32, 4.142, 17.52], [5.349, 4.508, 5.494], [6.988, 3.467, 7.328], [9.047, 2.791, 10.333], [5.041, 1.074, 13.733], [10.188, 5.199, 8.733], [9.614, 4.097, 7.695], [1.02, 2.179, 11.099], [8.946, 6.193, 9.017], [3.477, 3.138, 6.658], [10.357, 4.043, 12.48], [4.702, 2.614, 8.74], [8.262, 2.531, 13.937], [8.243, 8.014, 12.467], [4.602, 3.086, 10.313], [4.295, 1.884, 7.356], [3.85, 1.731, 12.883], [2.595, 9.152, 6.31], [4.532, 5.652, 7.67], [8.241, 4.316, 5.362], [0.747, 9.041, 8.229], [4.092, 1.846, 11.29], [0.903, 7.546, 12.25], [7.955, 7.975, 10.861], [9.802, 7.454, 12.545], [8.18, 1.117, 6.324], [0.695, 7.567, 5.951], [9.844, 1.242, 8.333], [0.072, 10.287, 6.13], [0.232, 5.026, 5.481], [1.945, 10.396, 10.224], [2.716, 5.594, 5.895], [6.854, 4.629, 6.176], [5.634, 1.477, 6.543], [7.288, 1.22, 8.734], [3.419, 3.124, 13.642], [9.772, 1.103, 6.682], [9.193, 0.23, 12.211], [5.046, 8.304, 7.123], [3.22, 8.6, 8.853], [7.512, 5.463, 11.01], [7.693, 6.672, 9.946], [6.85, 6.189, 6.686], [1.762, 8.938, 9.511], [0.929, 5.877, 7.91], [10.278, 2.436, 5.883], [1.482, 0.7, 11.514], [7.044, 1.832, 7.238], [3.799, 6.533, 17.799], [3.048, 2.956, 21.625], [5.432, 1.337, 18.325], [1.799, 6.448, 23.212], [5.902, 4.702, 23.636], [5.223, 7.612, 16.077], [5.545, 8.13, 18.182], [0.652, 4.698, 23.638], [1.8, 2.95, 23.212], [9.292, 6.862, 17.84], [8.297, 2.949, 21.626], [6.465, 9.954, 18.028], [4.123, 2.925, 17.86], [9.711, 8.198, 22.108], [7.049, 2.95, 23.212], [6.98, 8.218, 19.712], [5.203, 4.648, 18.057], [0.655, 8.198, 23.632], [4.462, 8.202, 22.107], [5.576, 9.952, 21.822], [4.282, 8.163, 19.819], [9.733, 6.164, 15.955], [3.73, 6.315, 14.245], [0.654, 1.2, 23.635], [8.296, 6.453, 21.625], [9.553, 1.206, 19.829], [0.108, 0.443, 15.653], [6.028, 6.276, 14.787], [3.095, 4.703, 23.584], [8.183, 6.555, 19.497], [0.325, 6.446, 21.822], [6.983, 1.215, 19.725], [6.522, 6.249, 18.328], [10.185, 4.389, 16.885], [8.002, 9.967, 19.481], [9.501, 8.197, 19.987], [0.327, 2.95, 21.821], [3.046, 9.949, 21.624], [9.287, 9.803, 17.909], [9.712, 4.698, 22.109], [7.858, 6.042, 15.571], [4.296, 0.97, 19.91], [0.05, 0.927, 17.522], [6.608, 3.316, 18.498], [8.346, 1.204, 23.583], [1.798, 9.948, 23.209], [0.21, 8.332, 18.279], [1.692, 7.958, 19.527], [1.341, 10.129, 18.262], [9.712, 1.201, 22.108], [5.904, 1.2, 23.637], [7.048, 6.451, 23.211], [8.289, 2.8, 19.52], [3.096, 8.2, 23.582], [3.038, 6.969, 15.956], [3.096, 1.202, 23.577], [2.88, 9.033, 15.848], [8.343, 4.701, 23.58], [4.462, 4.701, 22.108], [9.002, 4.689, 19.886], [8.347, 8.201, 23.584], [8.296, 9.952, 21.626], [2.845, 6.315, 19.589], [5.575, 2.951, 21.823], [3.046, 6.451, 21.625], [5.904, 8.203, 23.635], [0.942, 7.335, 16.504], [0.323, 9.949, 21.822], [4.352, 4.963, 19.919], [4.464, 1.2, 22.106], [7.05, 9.95, 23.213], [5.575, 6.452, 21.821], [1.382, 5.91, 12.348], [2.911, 0.846, 15.73], [8.986, 2.436, 17.457], [0.406, 5.14, 13.072], [5.898, 1.367, 14.809], [2.952, 9.892, 19.521], [7.644, 3.712, 13.051], [3.704, 2.984, 15.826], [1.508, 10.069, 14.502], [3.497, 5.067, 12.606], [1.469, 5.083, 18.806], [3.329, 10.23, 16.414], [5.601, 5.158, 12.886], [9.344, 3.3, 16.485], [1.68, 8.342, 13.389], [5.457, 1.62, 16.045], [5.224, 4.717, 15.974], [7.149, 7.334, 13.385], [4.051, 10.165, 17.576], [9.064, 3.227, 15.174]]}, "structure_after_r2SCAN": {"cell_angstrom": [10.5, 10.5, 29.0], "elements": "Si O Si O Si O Si Si O O O Si O Si O O O Si O O O O Si O Si O O O O Si O O O O O O Si Si Si Si Si O O O O O Si O O O O O O O O O Si O O O Si Si O O O Si O Si O O Si Si O O Hf Hf O O Hf O Hf O O O O Hf Hf O Hf O Hf O O Hf O O O O O Hf O Hf O O O O Hf O O O O Hf O O Hf O O Hf Hf O O Hf O Hf Hf O Hf O O O Hf O O O Hf O O O O O O Hf Hf O O O O B B In O In In In O B O B O O O O O O", "tags": "01010000111111011111110110011001001011101000011110000010000101001101001012122112212112211222111221112121111122121111221112221212122122122212122211111111111111111111", "positions_angstrom": [[3.743, 9.258, 7.46], [3.611, 4.252, 10.635], [0.996, 9.025, 6.618], [6.086, 3.277, 10.862], [5.669, 6.847, 7.626], [3.729, 0.395, 7.673], [1.188, 6.043, 6.299], [9.689, 3.949, 6.067], [8.356, 9.501, 12.909], [0.275, 10.272, 12.209], [7.205, 1.394, 14.413], [8.715, 1.366, 9.494], [1.226, 7.853, 10.619], [10.411, 3.296, 10.958], [6.398, 7.084, 9.051], [1.209, 2.373, 17.513], [2.268, 4.463, 16.183], [6.702, 4.363, 11.88], [0.365, 4.494, 9.994], [8.8, 0.196, 10.594], [0.238, 5.393, 14.255], [2.509, 0.617, 12.75], [3.985, 4.706, 6.42], [9.179, 1.567, 12.86], [1.278, 3.956, 17.38], [5.349, 4.508, 5.494], [6.988, 3.467, 7.328], [9.02, 2.736, 10.33], [5.056, 0.932, 13.608], [10.188, 5.199, 8.733], [9.614, 4.097, 7.695], [1.011, 2.107, 11.045], [8.946, 6.193, 9.017], [3.477, 3.138, 6.658], [10.346, 3.949, 12.437], [4.702, 2.614, 8.74], [8.251, 2.443, 13.839], [8.245, 7.932, 12.458], [4.583, 3.017, 10.302], [4.295, 1.884, 7.356], [3.849, 1.598, 12.799], [2.595, 9.152, 6.31], [4.532, 5.652, 7.67], [8.241, 4.316, 5.362], [0.747, 9.041, 8.229], [4.09, 1.735, 11.209], [0.892, 7.437, 12.174], [7.947, 7.935, 10.857], [9.798, 7.354, 12.511], [8.18, 1.117, 6.324], [0.695, 7.567, 5.951], [9.844, 1.242, 8.333], [0.072, 10.287, 6.13], [0.232, 5.026, 5.481], [1.942, 10.346, 10.194], [2.716, 5.594, 5.895], [6.854, 4.629, 6.176], [5.634, 1.477, 6.543], [7.288, 1.22, 8.734], [3.419, 2.987, 13.55], [9.772, 1.103, 6.682], [9.18, 0.131, 12.16], [5.046, 8.304, 7.123], [3.22, 8.6, 8.853], [7.503, 5.402, 10.956], [7.685, 6.644, 9.938], [6.85, 6.189, 6.686], [1.755, 8.895, 9.498], [0.929, 5.877, 7.91], [10.278, 2.436, 5.883], [1.457, 0.631, 11.48], [7.044, 1.832, 7.238], [3.769, 6.326, 17.64], [3.012, 2.727, 21.445], [5.41, 1.129, 18.184], [1.763, 6.219, 23.032], [5.866, 4.473, 23.456], [5.196, 7.432, 15.952], [5.52, 7.927, 18.034], [0.616, 4.47, 23.458], [1.763, 2.721, 23.032], [9.244, 6.677, 17.674], [8.261, 2.72, 21.446], [6.447, 9.749, 17.864], [4.081, 2.715, 17.732], [9.675, 7.969, 21.928], [7.013, 2.721, 23.032], [6.953, 8.003, 19.535], [5.174, 4.439, 17.907], [0.619, 7.97, 23.452], [4.425, 7.973, 21.927], [5.54, 9.723, 21.642], [4.249, 7.942, 19.654], [9.676, 5.991, 15.822], [3.684, 6.178, 14.138], [0.618, 0.972, 23.455], [8.26, 6.224, 21.445], [9.523, 0.989, 19.622], [0.042, 0.306, 15.5], [5.994, 6.097, 14.698], [3.059, 4.475, 23.404], [8.148, 6.334, 19.328], [0.289, 6.218, 21.642], [6.956, 1.0, 19.567], [6.491, 6.025, 18.17], [10.161, 4.236, 16.777], [7.971, 9.753, 19.307], [9.468, 7.982, 19.813], [0.291, 2.722, 21.642], [3.01, 9.72, 21.444], [9.254, 9.59, 17.724], [9.676, 4.469, 21.929], [7.817, 5.767, 15.448], [4.26, 0.744, 19.743], [-0.007, 0.737, 17.392], [6.574, 3.104, 18.335], [8.31, 0.975, 23.403], [1.762, 9.72, 23.029], [0.171, 8.139, 18.126], [1.67, 7.764, 19.348], [1.304, 9.941, 18.083], [9.676, 0.972, 21.928], [5.868, 0.971, 23.457], [7.012, 6.222, 23.031], [8.249, 2.59, 19.351], [3.06, 7.971, 23.402], [2.964, 6.784, 15.841], [3.06, 0.973, 23.397], [2.845, 8.844, 15.724], [8.307, 4.472, 23.4], [4.425, 4.473, 21.928], [8.964, 4.471, 19.7], [8.311, 7.972, 23.404], [8.26, 9.723, 21.446], [2.815, 6.112, 19.429], [5.539, 2.722, 21.643], [3.01, 6.222, 21.445], [5.868, 7.974, 23.455], [0.904, 7.159, 16.374], [0.287, 9.72, 21.642], [4.318, 4.751, 19.743], [4.428, 0.971, 21.926], [7.014, 9.722, 23.033], [5.539, 6.224, 21.641], [1.356, 5.808, 12.233], [2.897, 0.653, 15.598], [8.949, 2.265, 17.291], [0.428, 5.038, 13.002], [5.89, 1.225, 14.701], [2.91, 9.674, 19.355], [7.637, 3.644, 12.977], [3.643, 2.781, 15.72], [1.476, 9.92, 14.415], [3.466, 4.95, 12.536], [1.433, 4.881, 18.675], [3.312, 10.03, 16.281], [5.576, 5.08, 12.79], [9.34, 3.15, 16.357], [1.704, 8.224, 13.284], [5.428, 1.411, 15.937], [5.187, 4.51, 15.818], [7.164, 7.227, 13.362], [4.036, 9.95, 17.434], [9.099, 3.117, 15.038]]}, "run_times": ["melt and quench of 2 cells with the learned potential PET-MAD, 64 runs (164 atoms): 2,041 to 6,182 s each on 4 vCPUs (AMD EPYC, Intel Xeon).", "r²SCAN relaxation, 128 runs (164 atoms): 115 to 1,090 s each on 16 vCPUs (AMD EPYC, Intel Xeon).", "HSE06 single point, 4 runs (164 atoms): 442 to 849 s each on 16 vCPUs (AMD EPYC, Intel Xeon)."]}